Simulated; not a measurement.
{"property": "capture of carriers at a defect's level", "host": "monoclinic HfO₂", "formula": "HfO2", "space_group": "P2_1/c", "defect": "S on a site of O next to an interstitial F", "symbol": "S_O–F_i", "level": "(0/-1)", "lies_on": "site 2 of O's 2 kinds (3 Hf at a mean 2.08 Å in the crystal)", "method": "Every value is calculated by DFT, and not measured, in our plane-wave PAW DFT code. Each is under its method's name: the screened hybrid HSE06; DD-r²SCAN, which is r²SCAN with a share of 1/ε∞ = 0.22 of unscreened exact exchange; the middle-range hybrid HISS; or plain r²SCAN, whose gap is too narrow. The cell has 144 sites, on r²SCAN's lattice, with one mean-value k-point and smooth cutoffs centred on 510 eV (HSE06 and HISS) and 570 eV (DD-r²SCAN and r²SCAN). Each charge's start came from a search of many sites, shapes and spins in r²SCAN and HSE06, on an earlier build. HSE06 relaxed those starts. To find two states that a downhill path joins, one charge's structure is then given the other charge and relaxed. Each method relaxed both states at those spins, and followed each along the line through the minima, with closed shells kept unpolarised. Lower electronic states were searched for at both minima's structures, and not at the other points. The points take a looser SCF tolerance than the default, which moved a test's energy by under 0.2 meV. Where the carrier leaves its orbital on the defect, the difference of the two curves is extended as a straight line. Levels have Kumagai and Oba's correction (Phys. Rev. B 89, 195205), and count from that method's own band edges. The ions beyond the cell are added, as a second vibration that a point charge displaces, to the relaxation energies, Huang–Rhys factors, light, barriers and cross-sections. Cross-sections follow Alkauskas, Yan and Van de Walle (Phys. Rev. B 90, 075202), on each method's anharmonic curves. All take HSE06's electron–phonon coupling with the bands within 26 meV of the edge, uncorrected for the cell's charge, and a point charge's Sommerfeld factor at HSE06's harmonic mean mass. That analysis is by our own code. There is no spin–orbit coupling, dispersion term, vibrational entropy or narrowing of the gap by vibrations.", "lab_check": {"result": "This kind missed most of the marks that were set before it was compared with measurements. Only its levels passed. The figures are HSE06's, mostly for Si, Ge and GaN, and no gate oxide or silicon nitride was checked.", "levels": "Passed in HSE06 and DD-r²SCAN, and missed in the other two. 55 of 57 were found, and missed by 0.13 eV on average (10% of the gap), and by up to 0.67. DD-r²SCAN's missed by 0.13, HISS's by 0.18 and r²SCAN's by 0.28. Differences within a host missed by 0.14 eV, which is 90% of their mean size, though those over 0.2 eV had the right sign in 93% of pairs. The only three in oxides (Ga₂O₃ and ZnO) were all about 0.4 eV too shallow (34 to 71% of their depth). HSE06's gaps of GaN and AlN are 8% too narrow, and the other hybrids' 5 to 16% too wide. Oxides' gaps may be further off.", "relaxation_energies": "Missed. 20 were too large by 0.17 eV on average (53% of the measured mean), as an offset and not a factor, and the other hybrids' were larger still. In GaN about 0.07 eV of that comes from how the measured ones are defined. Changes within a host were good to 28%, and those over 0.1 eV had the right sign in 96% of pairs. Ten phonon energies were 37% too low, largely as they leave out the ions beyond the cell.", "light": "Missed. All 16 energies were too low, by 0.45 eV on average (17%; DD-r²SCAN's missed by 12% and HISS's by 11%) and by up to 1.3 in ZnO, though changes over 0.2 eV within a host all had the right sign. Ten widths in GaN were within 11% on average, but their order was unreliable.", "cross_sections": "Missed badly. 30 of 44 got a value. The 16 that release under three times their relaxation energy were off by a median factor of 10, and by up to 10⁵. The other 14 were off by a median factor of about 6,000, and by up to 10¹⁰ or more, nearly all too low, as were all 7 at attractive centres.", "barriers": "Missed. The cross-sections' own had a value for only 11, which missed by 0.02 eV on average, or as much as their size. Of the 16 classical barriers on the curves, 8 were under 0.1 eV, and the rest were 0.12 to 2.3 eV. So a high barrier or a small cross-section here doesn't show that the real capture is slow."}, "known_error": "A random sample, of 69 levels of 25 defects, was repeated in HSE06 in a cell about twice as large, at one k-point. In gaps over 2 eV the levels moved by 0.3% of the gap on average, the relaxation energies by 1.5% of their mean and the barriers by 5% of theirs. In narrower gaps those were 1.3%, 7% and 27%, the last mostly in a few cases. Cross-sections typically moved under twofold, but at worst by over 10⁵ (in Ge). By the later, fuller set of those repeats, about one in nine distances between the minima, and one in seven Huang–Rhys factors, moved by 10% or more. Searching 26 crossings in all coordinates changed their barriers by about 20% of their mean, and lowered 5 by over 0.1 eV. In a small cell, VASP's HSE06 repeated 172 sums of the two relaxation energies to 0.3% of their mean in the wider gaps, and to 0.5% in the narrower. In one more it ended in another electronic state, and was 55% higher. A barrier that rests on an extended curve is rough. Searching 61 defects again, with three times the random moves, found a lower state at 7 of their 183 stable charges (4%).", "definitions": "Q is the mass-weighted distance along the straight line from the higher charge's minimum (x = 0) to the lower's (x = 1). A charge's relaxation energy is its energy at the other's structure above its own minimum. Its phonon energy is from the cell's curvature along Q about that minimum, and its Huang–Rhys factor counts the phonons in its relaxation. A barrier on the curves is the least classical energy at which the two states meet, with the carrier at its band's edge. Tunnelling or a crossing off the line can make a real activation energy far lower, and a repulsive centre's field adds to it. Marcus's is (released − λ)²/4λ, for the mean relaxation energy λ, where the two are within twofold. A capture is inverted if it releases more than the final charge's relaxation energy. Light's energies are vertical ones, between the level and that band's edge. They're given where they lie in the gap and both charges keep the carrier on the defect, and don't show that it glows. A width is at half height, for a Gaussian. It takes one vibration along the line for all those in the cell, and so is narrower than they would give wherever soft and stiff ones both take part. A cross-section is for direct capture by many phonons alone, into one final structure, and is the coefficient over √(3kT/m), with the density-of-states mass. It leaves out capture through excited or hydrogen-like states, other vibrations, Auger capture and light, so a real one can be far larger. The carrier is taken to be in its band, though many oxides trap holes by themselves. A host's atom between the sites, with an empty site beside it, has sometimes just swung aside by about 1 Å, with its bonds whole. A small v is a vacancy.", "notes_with_values_in_HSE06_unless_they_name_another_method": ["In this host HSE06 traps a hole with no defect, about 0.11 eV from its band's edge. So a defect binds one only by as much as its level is deeper than that.", "Some of these results are doubtful; see the notes after them."], "band_gap_eV": {"HSE06": 5.72, "DD-r²SCAN": 6.58, "HISS": 6.58, "r²SCAN": 4.59}, "level_above_valence_band_eV": {"HSE06": 2.17, "DD-r²SCAN": 2.59, "HISS": 2.69, "r²SCAN": 1.46}, "distance_between_the_minima_u½Å": {"HSE06": 3.78, "DD-r²SCAN": 3.77, "HISS": 3.81, "r²SCAN": 3.65}, "longest_move_of_an_atom_Å": {"HSE06": 0.34, "DD-r²SCAN": 0.34, "HISS": 0.35, "r²SCAN": 0.35}, "part_of_each_relaxation_energy_from_ions_beyond_the_cell_eV": 0.28, "states": [{"charge": 0, "net_spin_μB": 1, "structure_in_HSE06": "One F lies between the sites, with 3 Hf at 2.14 to 2.59 Å, 5 O at 2.28 to 2.75 Å and 1 S at 2.60 Å. One S lies between the sites, with 7 O at 2.32 to 2.95 Å, 3 Hf at 2.46 to 2.55 Å and 1 F at 2.60 Å. A 3-fold site of O is empty, 1.36 Å from the F and 1.32 Å from the S. Those two atoms are 2.60 Å apart.", "relaxation_energy_eV": {"HSE06": 1.17, "DD-r²SCAN": 1.21, "HISS": 1.28, "r²SCAN": 1.01}, "phonon_energy_meV": {"HSE06": 25, "DD-r²SCAN": 25, "HISS": 26, "r²SCAN": 23}, "Huang_Rhys_factor": {"HSE06": 39.0, "DD-r²SCAN": 40.0, "HISS": 41.0, "r²SCAN": 35.0}}, {"charge": -1, "net_spin_μB": 0, "structure_in_HSE06": "One F lies between the sites, with 3 Hf at 2.13 to 2.56 Å, 5 O at 2.26 to 2.58 Å and 1 S at 2.61 Å. One S lies between the sites, with 4 Hf at 2.42 to 2.72 Å, 1 F at 2.61 Å and 7 O at 2.61 to 2.94 Å. A 3-fold site of O is empty, 1.63 Å from the F and 1.05 Å from the S. Those two atoms are 2.61 Å apart. Only an atom's twelve nearest neighbours are counted, and others may be as near as the last.", "relaxation_energy_eV": {"HSE06": 1.5, "DD-r²SCAN": 1.56, "HISS": 1.63, "r²SCAN": 1.33}, "phonon_energy_meV": {"HSE06": 27, "DD-r²SCAN": 28, "HISS": 28, "r²SCAN": 26}, "Huang_Rhys_factor": {"HSE06": 48.0, "DD-r²SCAN": 49.0, "HISS": 51.0, "r²SCAN": 43.0}}], "electron_capture": {"reaction": "S_O–F_i(0) + e⁻ → S_O–F_i(-1)", "centre": "neutral", "energy_released_eV": {"HSE06": 3.55, "DD-r²SCAN": 3.99, "HISS": 3.88, "r²SCAN": 3.13}, "barrier_rests_on_an_extended_curve_in": "DD-r²SCAN", "Marcus's_barrier_eV": {"HSE06": 0.92, "DD-r²SCAN": 1.22, "HISS": 1.01, "r²SCAN": 0.82}, "emitted_light_eV": {"HSE06": 2.05, "DD-r²SCAN": 2.43, "HISS": 2.25, "r²SCAN": 1.8}, "its_width_at_0_K_eV": {"HSE06": 0.57, "DD-r²SCAN": 0.58, "HISS": 0.6, "r²SCAN": 0.54}, "absorbed_light_that_frees_the_carrier_eV": {"HSE06": 4.72, "DD-r²SCAN": 5.2, "HISS": 5.16, "r²SCAN": 4.14}, "doubts_on_the_cross_section": "With the coupling at S_O–F_i(0) instead, HSE06 gives 1.2e-23 cm².", "direct_multiphonon_cross_section_at_300_K_cm²": {"HSE06": 9e-22, "DD-r²SCAN": 4.7e-24, "HISS": 1.5e-22, "r²SCAN": 1.3e-20}, "its_range_among_the_hybrids_in_decades": 2.3, "in_HSE06": {"coupling_eV_per_u½Å": 0.02, "coupling_taken_at": "S_O–F_i(-1)", "Sommerfeld_factor_at_300_K": 1.0, "coefficient_at_300_K_cm³_per_s": 8.4e-15, "cross_section_cm²": {"150 K": 1.3e-23, "450 K": 2.5e-20}, "its_activation_energy_near_300_K_eV": 0.2}}, "hole_capture": {"reaction": "S_O–F_i(-1) + h⁺ → S_O–F_i(0)", "centre": "attractive", "energy_released_eV": {"HSE06": 2.17, "DD-r²SCAN": 2.59, "HISS": 2.69, "r²SCAN": 1.46}, "barrier_rests_on_an_extended_curve_in": "HSE06, DD-r²SCAN, HISS and r²SCAN", "barrier_on_the_curves_eV": {"r²SCAN": 0.07}, "Marcus's_barrier_eV": {"HSE06": 0.13, "DD-r²SCAN": 0.27, "HISS": 0.26, "r²SCAN": 0.02}, "emitted_light_eV": {"HSE06": 1.0, "DD-r²SCAN": 1.38, "HISS": 1.41, "r²SCAN": 0.45}, "its_width_at_0_K_eV": {"HSE06": 0.46, "DD-r²SCAN": 0.46, "HISS": 0.47}, "absorbed_light_that_frees_the_carrier_eV": {"HSE06": 3.67, "DD-r²SCAN": 4.15, "HISS": 4.32, "r²SCAN": 2.79}, "doubts_on_the_cross_section": "With the coupling at S_O–F_i(-1) instead, HSE06 gives 5.4e-19 cm². An attractive centre often captures much faster through its hydrogen-like states.", "direct_multiphonon_cross_section_at_300_K_cm²": {"HSE06": 6.1e-18, "DD-r²SCAN": 1.5e-20, "HISS": 1.4e-20, "r²SCAN": 2.4e-15}, "its_range_among_the_hybrids_in_decades": 2.6, "in_HSE06": {"coupling_eV_per_u½Å": 0.0039, "coupling_taken_at": "S_O–F_i(0)", "Sommerfeld_factor_at_300_K": 15.0, "coefficient_at_300_K_cm³_per_s": 4e-11, "cross_section_cm²": {"150 K": 3.9e-18, "450 K": 1.3e-17}, "its_activation_energy_near_300_K_eV": 0.04}}, "agreement_between_methods": {"the_level_lies": {"in the gap's lower half": "HSE06, DD-r²SCAN, HISS and r²SCAN"}, "the_lower_barrier_on_the_curves_is": {"the hole's": "HSE06, DD-r²SCAN and r²SCAN", "neither, within 0.05 eV or both too high": "HISS"}, "the_electron's_capture_is": {"inverted": "HSE06, DD-r²SCAN, HISS and r²SCAN"}, "the_hole's_capture_is": {"inverted": "HSE06, DD-r²SCAN, HISS and r²SCAN"}, "range_of_λ_among_the_hybrids_as_percent_of_its_mean": 9}, "atoms_in_HSE06": {"orbital_that_takes_the_carrier": "By Löwdin's projections at x = 0.5 and one k-point, which can make like atoms differ, it has 50% on S1 (mostly p), 18% on O2 (mostly p) and 6% on O5 (mostly p), and 2% on the half of the atoms that is furthest from the defect.", "bonds_and_near_distances_that_change_most_Å_from_0_to_-1": ["Hf2–S1 3.112 → 2.706", "S1–O2 2.32 → 2.69", "Hf4–S1 2.550 → 2.724", "Hf6–S1 3.218 → 3.071", "O8–Hf7 2.236 → 2.139", "O9–Hf4 2.221 → 2.314", "Hf1–O6 2.293 → 2.387"], "columns": "atom | place at x = 0, in Å from the defect's middle | move to x = 1, in Å | moments at x = 0 and 1, in μB | Bader charges likewise", "nearest_atoms": ["F1 | 0.22 0.94 -0.89 | -0.19 0.21 -0.19 | 0.00 0.00 | -0.82 -0.82", "S1 | -0.26 -0.77 1.01 | -0.07 0.03 -0.33 | 0.48 0.00 | -0.73 -1.16", "Hf1 | -1.20 1.50 0.61 | 0.01 0.01 0.02 | 0.04 0.00 | 2.72 2.69", "Hf2 | -0.69 -0.79 -2.07 | 0.02 0.00 0.07 | 0.02 0.00 | 2.78 2.75", "Hf3 | 1.99 -1.31 0.18 | -0.03 -0.04 0.02 | 0.02 0.00 | 2.69 2.67", "O1 | 0.62 0.42 -3.07 | 0.05 -0.07 -0.02 | 0.00 0.00 | -1.33 -1.33", "O2 | -0.49 0.88 2.62 | -0.07 0.10 0.12 | 0.25 0.00 | -1.24 -1.35", "O3 | 1.02 -1.83 -1.62 | 0.03 -0.05 -0.03 | 0.01 0.00 | -1.36 -1.36", "O4 | 0.55 2.54 0.97 | 0.03 -0.04 -0.02 | 0.00 0.00 | -1.35 -1.35", "O5 | 0.77 -3.01 0.77 | 0.08 -0.07 0.00 | 0.07 0.00 | -1.32 -1.35", "O6 | -2.23 0.30 -1.05 | -0.10 0.00 -0.02 | 0.00 0.00 | -1.41 -1.40", "Hf4 | -1.57 -0.86 3.20 | 0.04 0.07 -0.07 | 0.00 0.00 | 2.73 2.74", "Hf5 | 2.12 1.72 -2.47 | -0.01 -0.01 -0.01 | 0.00 0.00 | 2.79 2.79", "O7 | 1.03 3.29 -1.76 | 0.05 0.05 -0.02 | 0.00 0.00 | -1.35 -1.35", "O8 | -1.77 -2.38 -0.82 | -0.07 -0.07 -0.05 | 0.03 0.00 | -1.41 -1.41", "Hf6 | -3.34 -1.23 0.17 | 0.02 0.01 -0.02 | 0.00 0.00 | 2.78 2.77", "O9 | -2.66 -2.36 4.42 | 0.01 0.00 -0.01 | 0.00 0.00 | -1.41 -1.41", "Hf7 | -2.92 -3.40 -2.45 | 0.00 -0.01 -0.01 | 0.00 0.00 | 2.77 2.77"]}, "curves_in_HSE06": {"columns": "x | Q in u½Å | the cell's energy in eV above its own minimum, of S_O–F_i(0) | of S_O–F_i(-1). Brackets mark a point that the curve leaves out, as one charge's electrons are changing their state there or before it, and a dash one that wasn't obtained.", "points": ["-1.44 | -5.43 | 2.567 | (6.483)", "-1.07 | -4.05 | 1.407 | (5.160)", "-0.72 | -2.73 | 0.618 | 3.650", "-0.38 | -1.42 | 0.159 | 2.320", "0.00 | 0.00 | 0.000 | 1.214", "0.25 | 0.94 | 0.063 | 0.682", "0.50 | 1.89 | 0.241 | 0.304", "0.75 | 2.83 | 0.518 | 0.077", "1.00 | 3.78 | 0.883 | 0.000", "1.34 | 5.05 | 1.510 | 0.151", "1.67 | 6.30 | (2.342) | 0.626", "1.98 | 7.46 | (3.385) | 1.437", "2.27 | 8.57 | – | 2.649"]}, "host_crystal": {"primitive_cell_Å": ["5.1136 0.0000 -0.0068", "0.0000 5.1816 0.0000", "-0.8647 0.0000 5.2237"], "supercell_matrix": [[-1, 2, -1], [1, 2, 1], [2, -1, -1]], "nearest_image_Å": 12.4, "means_over_directions_in_r²SCAN": {"optical_permittivity": 4.55, "static_permittivity": 17.6, "mean_longitudinal_optical_phonon_meV": 83}, "masses_of_one_band_and_valley_in_HSE06": {"electron": {"density_of_states": 1.6, "harmonic_mean": 1.3}, "hole": {"density_of_states": 3.1, "harmonic_mean": 2.7}}}, "notes_on_the_results": {"notes_with_values_in_HSE06_unless_they_name_another_method": ["This S_O–F_i(0) lies 0.07 eV above the lowest that was found at that charge, and so is metastable. The level between the two charges' lowest states is at 2.24 eV from the valence band's edge.", "In S_O–F_i(0), S has left its site.", "S_O–F_i(0) is never the lowest charge (a negative U), by at least 0.51 eV: +1 and -1 are equal at 2.75 eV from the valence band's edge.", "In S_O–F_i(-1), S has left its site."]}, "run_times": ["HSE06 relaxation and search for lower electronic states in our DFT code, 4 runs (145 atoms): 31 to 45 s each on one H100.", "HSE06 in our DFT code: both charges' relaxations, the points of both curves, and the searches for lower electronic states (145 atoms): 270 s on one H100.", "HSE06 relaxation of the perfect supercell, and band edges in the primitive cell, in our DFT code (144 atoms): 19 s on one H200.", "HSE06 electron–phonon couplings with the band edges in our DFT code (145 atoms): 155 s on one H100.", "DD-r²SCAN in our DFT code: both charges' relaxations, the points of both curves, and the searches for lower electronic states (145 atoms): 362 s on one H100.", "DD-r²SCAN relaxation of the perfect supercell, and band edges in the primitive cell, in our DFT code (144 atoms): 26 s on one H200.", "HISS in our DFT code: both charges' relaxations, the points of both curves, and the searches for lower electronic states (145 atoms): 484 s on one H100.", "HISS relaxation of the perfect supercell, and band edges in the primitive cell, in our DFT code (144 atoms): 49 s on one H200.", "r²SCAN in our DFT code: both charges' relaxations, the points of both curves, and the searches for lower electronic states (145 atoms): 1,460 s on 32 vCPUs (AMD EPYC 9755).", "r²SCAN relaxation of the perfect supercell, and band edges in the primitive cell, in our DFT code (144 atoms): 21 s on 32 vCPUs (AMD EPYC)."]}